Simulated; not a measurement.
{"formula": "Sc8Al2Sn", "space_group": "C2/m", "property": "plasma frequency and Fermi velocity", "method": {"name": "r²SCAN", "program": "The DFT code and BoltzTraP2 26.3.1", "known_error": "In our tests on 28 metals, its plasma frequencies missed the measured ones by 13% in the median and were mostly too high, most of all in the magnets Fe and FeSn, at 1.7 and 2.6 times the measured."}, "notes": ["BoltzTraP2 interpolated the bands from 992 irreducible k-points. The sums over the Fermi surface are at 300 K, without spin–orbit coupling. The plasma frequency is Drude's, unscreened. All electrons are taken to have one mean free path λ, which isn't calculated. Correlations that make electrons heavier are left out.", "These are the figures of the magnetic order that is given, and can change much with that order."], "caution": "The crystal's structure or ground state is in some doubt; see the notes after the results.", "structure": {"cell": {"a": 15.039, "b": 4.796, "c": 7.707, "beta": 118.36}, "sites": [["Sc", "4i", 0.0982, 0, 0.4595], ["Sc", "4i", 0.1842, 0, 0.9439], ["Sc", "4i", 0.3514, 0, 0.7999], ["Sc", "4i", 0.4417, 0, 0.2785], ["Al", "4i", 0.2798, 0, 0.3749], ["Sn", "2a", 0, 0, 0]], "relaxed_in": "r²SCAN", "starting_structure": "a calculated one from the Alexandria database"}, "values": {"plasma_frequency_eV": 1.51, "rms_fermi_velocity_1e5_m_per_s": 1.88, "resistivity_times_mean_free_path_1e-16_ohm_m2": 43.2, "lowest_plasma_frequency_eV": 1.34, "highest_plasma_frequency_eV": 1.62, "resistivity_times_mean_free_path_along_best_axis_1e-16_ohm_m2": 37.9, "resistivity_times_mean_free_path_along_worst_axis_1e-16_ohm_m2": 52.9}, "ground_state": {"method": "r²SCAN", "program": "dft", "energy_above_hull_meV_per_atom": 69, "magnetic_order": "antiferromagnetic", "kind_of_order_is_decided_in_this_method": false}, "notes_on_the_results": {"notes": ["The plasma frequency is 1.62 eV at 8° from c, 1.54 along b and 1.34 at 8° from the normal to the bc plane, with a root mean square of 1.51. On their own k-mesh, these sums have 0.55 states per eV and atom at the Fermi level.", "The resistivity times λ is 37.9 × 10⁻¹⁶ Ω m² at 5° from c, 41.5 along b and 52.9 at 5° from the normal to the bc plane, with a harmonic mean of 43.2.", "The remaining notes are on the crystal's structure and ground state.", "The magnetic order is undecided, since the lowest states are too close to rank with confidence. DFT often gives a metal weak moments that the real one lacks, so this one's may not be real."]}, "run_times": {"this_property": ["r²SCAN single point with band energies, 8 runs (22 atoms, 240 k-points, spin-polarised): from 1.9 min (bands at 53 k-points) to 3.8 min (bands at 496 k-points) on 16 vCPUs (AMD EPYC), summing to 22 min.", "BoltzTraP2, band interpolation and Boltzmann transport, 4 runs (22 atoms, 26 bands): from 3 s (53 irreducible k-points) to 7 s (992 irreducible k-points) on 4 vCPUs (Intel Xeon), summing to 17 s.", "Together these used 6.0 vCPU-hours."]}}